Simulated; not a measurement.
{"property": "how strain changes a point defect's energies", "host": "hcp Ti", "formula": "Ti", "defect": "Hf on a site of Ti", "symbol": "Hf_Ti", "method": "Plane-wave PAW DFT, in a supercell of 96 sites with 6×6×4 k-points, Methfessel–Paxton smearing of 0.2 eV and the defect's own symmetry, at 0 K and without vibrations, dispersion or spin–orbit coupling. It started on that site and was rattled and relaxed, and no other site was searched. PBEsol relaxed the atoms to 0.005 eV/Å without strain, and to 0.01 at each strain of the series. r²SCAN and RPBE each moved the atoms again, without strain. Each method has its own lattice and elastic constants, and its cutoff's middle is 390 eV in PBEsol, 450 eV in r²SCAN and 390 eV in RPBE. Each relaxed cell was searched for lower electronic states of that symmetry. A strained one starts from the unstrained structure and magnetic order, so another form may come lower under strain. Dipoles come from the stress less the perfect supercell's, averaged over the defect's own symmetry.", "known_error": "On about 4×4×4 k-points the main method (PBEsol, or RPBE in Fe, Co and Ni) missed 63 measured volumes of solutes and vacancies in elemental metals by just over 25% of their mean size on average, with every clear sign right, which narrowly fails a mark that was set beforehand. It was worst in iron and for both vacancies that were checked, whose contractions came out about twice the measured ones. No compound was checked. The series' departures from straight lines depend on the k-mesh, and are unsure.", "definitions": "Strain and stress are positive in tension. The conventional cell's a lies along x and its b in the plane of x and y, and tensors are listed as xx, yy, zz, yz, xz and xy. The elastic dipole is minus the formation energy's slope in the strain, with the atoms' chemical potentials fixed. The relaxation volume is that energy's slope in the pressure, where 1 Å³ is 6.24 meV/GPa. It's the crystal's change of volume at a fixed number of sites. An atom's listed neighbours are only its nearest, and may leave out bonds that are over about a tenth longer. Under biaxial strain the crystal is a film on the named plane with a free face, and under uniaxial stress a bar along the named direction with free sides, both by linear elasticity.", "notes": ["In this host the slopes under biaxial strain or uniaxial stress may depend on the k-mesh. In three of eight repeats on a finer k-mesh in non-cubic metals, a single defect's slope under biaxial strain or uniaxial stress moved by 12 to 17%, while its volume held."], "host_crystal": {"space_group": "P6_3/mmc", "a_b_c_Å": {"PBEsol": [2.901, 2.901, 4.589], "r²SCAN": [2.935, 2.935, 4.637], "RPBE": [2.967, 2.967, 4.695]}, "volume_per_atom_Å3": {"PBEsol": 16.72, "r²SCAN": 17.3, "RPBE": 17.89}, "bulk_modulus_GPa": {"PBEsol": 120, "r²SCAN": 118, "RPBE": 106}, "elastic_constants_in_PBEsol_GPa": {"C11": 178, "C12": 95, "C13": 82, "C33": 201, "C44": 41, "C66": 41}}, "structure_in_PBEsol": {"point_group_within_0.04_Å": "-6m2", "in_words": "One Hf has 12 Ti at 2.89 to 2.94 Å, and lies on a site of Ti, which in the perfect crystal has 12 neighbours at a mean 2.87 Å.", "nearest_atoms_Å": ["Hf 0.00 0.00 0.00", "Ti 1.49 -0.86 2.33", "Ti 1.49 -0.86 -2.33", "Ti 0.00 1.72 2.33", "Ti -1.49 -0.86 2.33", "Ti 0.00 1.72 -2.33", "Ti -1.49 -0.86 -2.33", "Ti -1.46 2.55 0.00", "Ti -2.94 -0.01 0.00", "Ti 1.48 -2.54 0.00", "Ti 2.94 -0.01 0.00", "Ti -1.48 -2.54 0.00", "Ti 1.46 2.55 0.00"]}, "elastic_dipole_eV": {"PBEsol": [3.8, 3.8, 3.6, 0.0, 0.0, 0.0], "r²SCAN": [3.9, 3.9, 3.6, 0.0, 0.0, 0.0], "RPBE": [3.7, 3.7, 3.5, 0.0, 0.0, 0.0]}, "relaxation_volume_Å3": {"PBEsol": 5.0, "r²SCAN": 5.2, "RPBE": 5.5}, "slopes_of_the_formation_energy": {"meV_per_%_of_biaxial_strain": {"(0 0 1)": {"PBEsol": -47, "r²SCAN": -51, "RPBE": -48}}, "meV_per_%_of_strain_under_uniaxial_stress": {"[1 0 0]": {"PBEsol": -13, "r²SCAN": -16, "RPBE": -15}}}, "agreement_of_the_methods": "Each of the defect's volumes and slopes has 3 methods. Of the 3 that aren't close to zero, they agree on every sign, and their range is a median 9% of the largest size.", "series_in_PBEsol": {"hydrostatic_pressure": {"volume_change_%": [-1.5, 0.0, 1.5], "pressure_GPa": [1.85, 0.0, -1.74], "defect": {"change_in_formation_energy_meV": [58, 0, -56], "mean_distance_from_Hf_to_its_12_nearest_Ti_Å": [2.901, 2.915, 2.93]}}, "biaxial_strain_on_(0 0 1)": {"strain_%": [-2.0, -1.0, 0.0, 1.0, 2.0], "stress_GPa": [-4.26, -2.1, 0.0, 2.02, 3.93], "volume_change_per_unit_strain": 1.18, "defect": {"change_in_formation_energy_meV": [96, 47, 0, -46, -92], "mean_distance_from_Hf_to_its_12_nearest_Ti_Å": [2.89, 2.902, 2.915, 2.929, 2.946]}}, "uniaxial_stress_along_[1 0 0]": {"strain_%": [-1.0, 0.0, 1.0], "stress_GPa": [-1.24, 0.0, 1.11], "volume_change_per_unit_strain": 0.34, "defect": {"change_in_formation_energy_meV": [13, 0, -14], "mean_distance_from_Hf_to_its_12_nearest_Ti_Å": [2.912, 2.915, 2.92]}}}, "run_times": ["PBEsol relaxation, in the DFT code (96 atoms): 74 s on 32 vCPUs (AMD EPYC 9755).", "PBEsol relaxation and search for lower states of the perfect supercell, in the DFT code (96 atoms): 93 s on 32 vCPUs (AMD EPYC).", "PBEsol relaxation and search for lower states, in the DFT code (96 atoms): 536 s on 32 vCPUs (AMD EPYC 9755).", "PBEsol relaxations and searches for lower states under strain of the perfect supercell, in the DFT code, 3 runs (96 atoms): 123 to 207 s each on 32 vCPUs (AMD EPYC).", "PBEsol relaxations and searches for lower states under strain, in the DFT code, 3 runs (96 atoms): 509 to 1,393 s each on 32 vCPUs (Intel Xeon).", "r²SCAN relaxation and search for lower states of the perfect supercell, in the DFT code (96 atoms): 90 s on 32 vCPUs (AMD EPYC).", "r²SCAN relaxation and search for lower states, in the DFT code (96 atoms): 2,410 s on 32 vCPUs (Intel Xeon).", "RPBE relaxation and search for lower states of the perfect supercell, in the DFT code (96 atoms): 54 s on 32 vCPUs (AMD EPYC).", "RPBE relaxation and search for lower states, in the DFT code (96 atoms): 305 s on 32 vCPUs (AMD EPYC)."]}